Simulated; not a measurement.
{"material": "amorphous Ge₄₇S₃₀Te₂₃", "nominal_atomic_percent": {"Ge": 47.0, "S": 30.0, "Te": 23.0}, "how_its_cells_were_made": "A learned potential (a NEP) cooled 6 melts of about 100 atoms (starting temperature 1200 K) at 0.7 K/ps, under 0.3 GPa, and another, PET-MAD, annealed them. VASP, in r²SCAN+rVV10 without spin, then relaxed each glass's atoms and volume at 0 K. The melts were cooled under a load, which was chosen to bring six trial glasses near their measured densities. So fast a quench leaves more disorder than a real glass has, and the composition may really crystallise or unmix.", "cell": "Number 1 of 6. One cell's values scatter about the glass's.", "atoms_in_the_cell": {"Ge": 47, "S": 30, "Te": 23}, "structure": {"method": "A learned potential's quench, last relaxed in r²SCAN+rVV10 by our DFT code.", "cubic_cell_side_angstrom": 13.846, "positions_angstrom": {"Ge": [[0.4, 10.89, 1.78], [10.46, 0.19, 12.66], [0.03, 9.1, 8.37], [2.68, 3.43, 12.67], [1.2, 5.29, 8.56], [3.05, 11.76, 8.87], [11.51, 3.55, 10.8], [0.47, 12.42, 5.93], [11.59, 8.14, 7.11], [0.15, 10.48, 12.97], [13.38, 6.85, 2.09], [4.52, 0.83, 11.11], [4.02, 10.25, 13.25], [5.01, 3.1, 4.83], [8.13, 7.91, 1.78], [6.57, 3.77, 12.02], [0.85, 4.68, 1.87], [5.15, 10.81, 9.81], [11.72, 6.14, 12.91], [7.61, 0.37, 5.49], [10.22, 10.45, 12.53], [3.54, 4.14, 8.75], [7.85, 12.66, 9.98], [12.31, 4.77, 6.3], [8.31, 3.93, 7.05], [7.1, 7.88, 4.02], [12.87, 0.26, 2.69], [3.0, 13.64, 4.91], [9.8, 9.78, 2.2], [7.92, 1.35, 10.06], [12.08, 12.56, 8.47], [5.96, 12.65, 6.5], [8.73, 1.81, 1.28], [2.11, 5.36, 4.99], [10.92, 1.32, 7.43], [0.2, 0.34, 12.16], [3.73, 7.3, 9.8], [5.85, 11.13, 3.1], [6.92, 7.58, 7.42], [9.54, 7.83, 10.2], [2.09, 12.49, 2.81], [4.19, 7.42, 1.4], [11.5, 8.94, 4.5], [9.3, 5.77, 1.84], [1.06, 12.55, 10.13], [10.88, 12.52, 4.91], [0.23, 2.94, 0.06]], "S": [[2.62, 8.55, 0.32], [8.45, 1.6, 12.18], [5.98, 2.52, 9.99], [12.75, 12.48, 13.0], [4.57, 1.09, 3.81], [9.88, 12.29, 10.93], [1.12, 0.62, 2.08], [12.43, 7.85, 0.29], [6.7, 2.18, 6.51], [5.01, 8.82, 10.82], [6.23, 11.98, 11.43], [0.33, 13.62, 7.97], [13.32, 10.82, 9.88], [4.5, 11.64, 5.1], [9.34, 13.45, 6.8], [8.53, 9.07, 11.72], [10.21, 9.25, 8.58], [12.26, 11.94, 2.47], [12.03, 1.22, 11.11], [0.73, 6.44, 6.68], [13.3, 4.6, 12.32], [7.35, 6.23, 5.51], [9.38, 2.57, 8.86], [12.6, 0.44, 4.94], [9.98, 4.97, 13.67], [0.45, 4.02, 3.95], [11.53, 6.9, 10.83], [2.18, 11.49, 12.35], [12.21, 11.22, 6.46], [10.84, 6.1, 7.56]], "Te": [[0.52, 8.82, 3.57], [4.23, 0.07, 7.99], [4.37, 6.71, 7.37], [4.25, 12.34, 1.29], [7.2, 10.82, 8.05], [10.28, 2.99, 5.42], [6.37, 7.44, 13.82], [4.22, 5.53, 11.72], [4.88, 2.16, 13.58], [11.61, 2.21, 1.52], [8.65, 9.9, 4.73], [7.7, 6.11, 9.58], [13.16, 3.37, 8.59], [4.52, 8.59, 3.73], [2.25, 2.16, 10.32], [8.46, 11.45, 0.6], [2.15, 10.07, 7.08], [8.2, 13.59, 2.97], [7.76, 3.89, 2.7], [2.7, 3.06, 6.4], [3.5, 4.96, 1.84], [1.12, 7.46, 10.3], [11.29, 6.2, 3.66]]}}, "density": {"method": "The volume that VASP's r²SCAN+rVV10 gave after the learned potential's quench.", "known_error": "It was about 4% under the measured density in 32 chalcogenide glasses and films.", "g_per_cm3": 4.57}, "thermal_conductivity": {"method": "Calculated by the harmonic theory of Allen and Feldman, in r²SCAN+rVV10 without spin, by our plane-wave PAW DFT code. That relaxed the cell's atoms again at its volume, to 0.003 eV/Å, and found its force constants by perturbation theory, at 300 eV and Γ. They were interpolated to 4×4×4 wavevectors, with the long-ranged forces of the Born charges. A mode's diffusivity sums its couplings to the others by the heat flux, and we gave that sum's delta function a Gaussian's standard deviation of 0.44 meV, which is four spacings of the lower half of the modes. The modes have Bose–Einstein statistics, and the structure is frozen at every temperature. Anharmonicity, the long free paths of sound waves, any electrons' heat and a film's interfaces are left out.", "known_error": "It usually reads low, and it failed its check on changes. For about 35 chalcogenide glasses and films at room temperature, it gave a median of about 0.75 of the measured value, and 0.6 to 1.15 for eight in ten. Most bulk selenides read about 0.7, as did Ge₂Sb₂Te₅, the best-measured film, while one laboratory's films and two Te-rich glasses mostly read high. It followed the changes among bulk Ge–Ga–Se glasses, but among like tellurides it did worse than assuming none. Other temperatures are unchecked, and many such glasses soften or crystallise below 600 K.", "cautions": ["Some of these results are doubtful; see the notes after them."], "at_300_k_w_per_m_k": 0.198, "along_x_y_and_z_at_300_k_w_per_m_k": [0.209, 0.196, 0.188], "by_temperature_w_per_m_k": {"100 K": 0.174, "150 K": 0.187, "200 K": 0.193, "250 K": 0.196, "300 K": 0.198, "400 K": 0.199, "500 K": 0.2, "600 K": 0.201}, "notes_on_the_results": {"cautions": ["In this cell, some interpolated modes away from Γ are imaginary, and are left out."]}}, "dielectric_response": {"method": "Perturbation theory in r²SCAN+rVV10 by our DFT code, on one shifted k-point, with the ions' part from the harmonic modes at Γ. One soft mode can dominate that part in a cell.", "known_error": "These weren't checked against measurements, and defect levels in a quenched cell's gap can inflate them. In 99 chalcogenide cells the electronic constant was a median 6% above that of a method in VASP, and the static one 9%. In this cell, the program warned that the k-points may be too few for this response.", "electronic_dielectric_constant": 14.7, "static_dielectric_constant": 37.7, "mean_born_charges_e": {"Ge": 2.35, "S": -2.39, "Te": -1.7}}, "run_times": ["r²SCAN+rVV10 relaxation, perturbation theory with a field and Allen–Feldman sums in our DFT code (100 atoms): 877 s on 16 vCPUs (AMD EPYC)."]}